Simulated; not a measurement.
{"series": "Knocking Al, kicked with any ligands of its own, off bare Al(100), along the normal, after a modification (16 in the cell, or 12.6 per nm²)", "what_changes": "the modifier, and with it the site", "about": "These values are gathered from the members' own records, and the series may have further members that aren't given here. A pair of members is compared in the methods that have both. The methods disagree on it if two put it in opposite orders, each by more than any stated margin, and it's otherwise too close to tell if one is within that margin. Signs are counted likewise. A percentage is null where the mean size is within the margin. Agreement between methods doesn't show that they're right.", "quantities": [{"quantity": "the least kick that takes it off, in eV", "methods_and_checks": ["Molecular dynamics in r²SCAN in VASP, on few k-points, with each threshold found to within 3%. Where surfaces are compared, each has one site, chosen for its few bonds to the host, and beside a foreign atom if any is. It needn't be the easiest site. A group's atoms all get the same velocity, and the threshold for a recoil of just one of them could be quite different. A sample was searched again in other functionals. Three thresholds in r²SCAN were checked against electron-beam damage. A threshold's largest part is the energy to free an atom, which was checked by 24 elements' cohesive energies, without zero-point or spin–orbit terms. In r²SCAN those are a mean of 0.36 eV (6%) off, and the differences between elements 0.51 eV (25%), of which 94% have the right sign. The three thresholds meet the marks that were set beforehand, but those differences miss theirs, of 20%, so a comparison between elemental solids is rough."], "members": [{"member": "added Cl: AlCl₂ from atom 54, with 2 bonds to Cl", "note": "AlCl₃ leaves.", "r²SCAN": 3.24}, {"member": "added F: Al from atom 42, with 8 bonds to Al and F", "note": "It probably has to squeeze past another atom.", "r²SCAN": 12.8}]}, {"quantity": "the frozen removal energy, in eV", "methods_and_checks": ["In VASP, on few k-points. The energy to take the kicked atoms far away with every atom frozen, theirs and the slab's, as single points on the r²SCAN structure. The slab and the free atoms are each neutral, and each the lowest that a few starting spins led to. The other methods start from r²SCAN's electronic states, and only rVV10 has long-range dispersion. Nothing relaxes, so it's more than a desorption energy. It can't be measured."], "members": [{"member": "added Cl: AlCl₂ from atom 54, with 2 bonds to Cl", "r²SCAN": 2.96, "r²SCAN+rVV10": 3.33, "PBEsol": 2.92, "RPBE": 2.0}, {"member": "added F: Al from atom 42, with 8 bonds to Al and F", "r²SCAN": 12.72, "r²SCAN+rVV10": 12.9, "PBEsol": 12.16, "RPBE": 10.62}], "agreement": {"margin": 0.1, "all methods": {"on_each_member's_sign": {"agree": 2, "disagree": 0}, "on_each_pair's_order": {"agree": 1, "disagree": 0}}, "r²SCAN+rVV10 against r²SCAN": {"on_each_member's_sign": {"agree": 2, "disagree": 0}, "on_each_pair's_order": {"agree": 1, "disagree": 0}, "mean_difference": 0.275, "mean_absolute_difference_as_percent_of_the_mean_size": 3.5, "mean_absolute_difference_in_changes_between_members_as_percent_of_their_mean_size": 1.9}, "PBEsol against r²SCAN": {"on_each_member's_sign": {"agree": 2, "disagree": 0}, "on_each_pair's_order": {"agree": 1, "disagree": 0}, "mean_difference": -0.3, "mean_absolute_difference_as_percent_of_the_mean_size": 3.8, "mean_absolute_difference_in_changes_between_members_as_percent_of_their_mean_size": 5.3}, "RPBE against r²SCAN": {"on_each_member's_sign": {"agree": 2, "disagree": 0}, "on_each_pair's_order": {"agree": 1, "disagree": 0}, "mean_difference": -1.53, "mean_absolute_difference_as_percent_of_the_mean_size": 19.5, "mean_absolute_difference_in_changes_between_members_as_percent_of_their_mean_size": 11.7}}}]}